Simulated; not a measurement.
{"formula": "NaTaN2", "space_group": "R-3m", "property": "large polarons", "method": {"name": "r²SCAN, by Fröhlich's model and Feynman's solution of it, from the band masses, the Born charges and the vibrations at Γ", "program": "dft", "known_error": "In our tests on six simple semiconductors and halides, the electrons' coupling lay within 20% of the value that follows from measurements in five (listed by Devreese, arXiv:cond-mat/0004497) and was half of it in CuCl (whose measured phonon we took from memory), and holes, edges of d or f bands and compounds of Pb, Bi or Po weren't tested."}, "notes": ["Spin–orbit coupling is left out. Where an edge is made of the levels of Ta, other than s levels, it can change that carrier's mass severalfold, and the other values change with the mass.", "Masses are in electron masses, at the polar phonons' energy from each band edge, and α is the Fröhlich coupling. The model leaves out short-range forces, which can trap a carrier whatever its α.", "Here k is in the reciprocal vectors of the cell that is given.", "The remaining notes are on the crystal's structure and ground state.", "The gap in r²SCAN is typically 20 to 30% too narrow, by our tests."], "caution": "Some of these results are doubtful; see the notes after them.", "structure": {"cell": {"a": 3.121, "c": 16.905}, "sites": [["Na", "3a", 0, 0, 0], ["Ta", "3b", 0, 0, 0.5], ["N", "6c", 0, 0, 0.231]], "relaxed_in": "r²SCAN", "starting_structure": "a calculated one from the Materials Project"}, "values": {"electron_frohlich_coupling": null, "electron_polaron_binding_meV": null, "electron_polaron_mass_m_e": null, "hole_frohlich_coupling": null, "hole_polaron_binding_meV": null, "hole_polaron_mass_m_e": null, "mean_longitudinal_polar_phonon_meV": null}, "ground_state": {"method": "r²SCAN", "program": "dft", "energy_above_hull_meV_per_atom": 0, "magnetic_order": "none"}, "notes_on_the_results": {"notes": ["A vibration at Γ is imaginary, at 56i cm⁻¹, so the crystal would distort. That vibration's kinetic energy is 54% N, 24% Na and 22% Ta.", "ε∞ is 7.75. What follows is for the undistorted crystal, and leaves out any vibration that stays imaginary with the long wave's own field. By the others, 1/ε∞ − 1/ε₀, as a mean over directions, is 0.142. The longitudinal polar modes that screen most lie between 18 and 80 meV. One mean stands for them only roughly. Of all this, only ε∞ counts as a value.", "Electrons, at the zone-boundary point k = (0, 0.5, 1): the conductivity mass is 0.64, and α uses ⟨√m⟩² = 0.73. Summed over the polar modes, α is 2.06, and with a mean phonon of 56 meV the length √(ħ/2mω) is 9.7 Å. The polaron is bound by 118 meV, and its mass is 0.98. By direction and band, the masses run from about 0.37 to 2.2 or more, so one mass stands for them only roughly. None of these numbers for the electrons counts as a value, since the crystal would distort.", "Holes, at Γ: the conductivity mass is 0.45, and α uses ⟨√m⟩² = 0.53, over 2 bands. Summed over the polar modes, α is 2.14, and with a mean phonon of 48 meV the length √(ħ/2mω) is 12.2 Å. The polaron is bound by 106 meV, and its mass is 0.70. The bands' mixing, which is left out, would make the polaron heavier. By direction and band, the masses run from about 0.19 to 4.5 or more, so one mass stands for them only roughly. None of these numbers for the holes counts as a value, since the crystal would distort.", "The remaining notes are on the crystal's structure and ground state.", "Learned potentials relaxed some other structures of this formula and put them higher, and DFT didn't calculate them, so one may still be lower."]}, "run_times": {"this_property": ["r²SCAN DFPT Γ-point phonons, permittivity and Born charges with their ground state (4 atoms, 432 k-points, 1,372-point k-mesh for the density and further k-points of its own for the field's response): 38 s on 4 vCPUs (Intel Xeon 6975P-C).", "r²SCAN single point with band energies, 5 runs (4 atoms, 256 k-points): from 2 s (bands at 56 k-points) to 4 s (bands at 11 k-points) on 4 vCPUs, summing to 15 s.", "Together these used 3.5 vCPU-minutes."]}}